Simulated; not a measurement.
{"step": "CH2CH* → CH2C* + H*", "face": "NiSi(111)", "about": "Part of a network of reactions for the thermal atomic layer deposition of NiSi on itself. The slab was cut from the crystal at rev-vdW-DF2's lattice (a = 5.156, b = 3.364, c = 5.600 Å), and is 8.2 Å thick, with its lowest 57% of atoms held and Ni and Si outermost. In rev-vdW-DF2 it had the lowest surface energy, by only 1 to 3%, of 39 endings of 9 low-index faces that aren't polar, each in its smallest cell, at chemical potentials midway between those of the film's equilibria with its two neighbouring solids. In rev-vdW-DF2's tests of this slab with Cl, CO and an adatom, a finer k-mesh than the energies' moved an energy of adsorption by up to 0.01 eV (0.8%), a wider cell (where the site was the same) by 0.009 eV (0.7%), and more held layers by 0.03 eV (2.3%), where the percentages are of those energies' mean size.", "method": "Plane-wave PAW DFT in our DFT code. rev-vdW-DF2 made the structures and vibrations, from starts that learned potentials proposed, and r²SCAN+rVV10, optB88-vdW and RPBE are single points on those structures. optB88-vdW is close kin to rev-vdW-DF2, so their agreement shows little, and RPBE has no dispersion, so it binds large fragments too weakly. A star marks what is adsorbed. Each fragment is alone in its cell on a clean face, where a film that grows is crowded and rough. Energies are electronic, with no zero-point energy unless they say so. The slab is Ni42Si48, with its lowest 51 atoms held, in a cell of 1.16 nm² by 22.5 Å, with a dipole correction. Its k-mesh is 2×2 shifted for structures and 3×3 shifted for energies, which are extrapolated from a Gaussian smearing of 0.2 eV. Each energy had a search for lower electronic states. rev-vdW-DF2's also tested for a magnet, and the other methods have spin only where it found one. Wavenumbers are with the slab held still, so by the reduced mass the stretch of a bond to one of its atoms is too low, by up to about half where that atom is much the lighter. Reactants and products are each at their lowest found, and apart, from runs that aren't among those timed here. Atoms count as bonded within 1.22 times the sum of their covalent radii plus 0.1 Å, and hollows of different stacking aren't told apart.", "search": "The learned potential PET-MAD began 18 scans and 40 guesses with the bonds half made, and refined the lowest, which it also tried at 24 other places. Another learned potential climbed from 32 copies of the lowest tops. DFT tried 2 of the lowest paths, and a lower one may exist. Moves between sites and conformers are taken to be faster than the step. One calculator jumped between all these structures, which is the likely cause of any warning on its trajectory's energy.", "known_errors": ["Against 15 barriers of small molecules on Ru, Rh, Ir and NiAl, derived from measurements (three are those of functionals that match molecular beams, one of them RPBE), the mean absolute error was 0.41 eV (46% of the mean size) in rev-vdW-DF2, 0.50 (55%) in r²SCAN+rVV10, 0.35 (39%) in optB88-vdW and 0.16 (18%) in RPBE. On average rev-vdW-DF2 put the 7 from the gas 0.56 eV (77%) too low, the 5 splittings on the surface 0.29 eV (31%) too low and the 3 recombinations 0.28 eV (22%) too high. In rev-vdW-DF2, 29 differences between them of over 0.2 eV (0.87 on average) were 58% off, and 86% had the right sign. So rev-vdW-DF2 missed our pass mark (0.2 eV and 25%, with differences under 50% off and 85% right in sign). RPBE met it. Trends between faces are barely tested. No measured case had a halogen, a precursor or a large ligand, or was on Mo or a silicide.", "A random 162 steps were searched again on PET-MAD alone, about three times as hard and from another seed. In rev-vdW-DF2 its top was over 0.1 eV lower (about 14% of a typical barrier) in 24, and that much higher in 11. Only 10 of the lower ones were converged saddles that lead to the products, and those were at most 0.5 eV lower.", "As a test of the program alone, VASP made r²SCAN+rVV10 single points on the same structures for 1099 steps of smaller fragments without spin. Its barriers differed from our DFT code's by a mean 0.004 eV (0.6% of their mean size), and by at most 0.03."], "outcome": "The top is a saddle that was converged on DFT's forces, with a negative curvature along its mode. DFT relaxations from its two sides gave the structures before and after it. Those could stop at 0.05 eV/Å, so either may be a shelf and no true minimum.", "top_above_the_reactants_eV": {"rev-vdW-DF2": 2.0, "r²SCAN+rVV10": 2.12, "optB88-vdW": 2.06, "RPBE": 2.05, "range": "0.12 eV, 6% of their mean size (0.12 eV without RPBE)"}, "reaction_energy_eV": {"rev-vdW-DF2": 0.42, "r²SCAN+rVV10": 0.36, "optB88-vdW": 0.43, "RPBE": 0.52, "range": "0.16 eV, 37% of their mean size (0.07 eV without RPBE)", "signs": "agree"}, "rates": {"about": "By transition-state theory, at kT/h over the highest in free energy of the top and the two sides, with no tunnelling, diffusion or count of equivalent paths. Where two fragments meet, a constant is per site, and is to be multiplied by both coverages. The adsorbate's atoms vibrate harmonically on a rigid slab, with imaginary modes and those under 50 cm⁻¹ raised to that, which understates the entropy of what is loosely bound.", "°C": [200, 300, 400], "forward": {"rev-vdW-DF2_zero_point_change_to_the_top_eV": -0.2, "rev-vdW-DF2_prefactor_over_the_top_at_300_°C_per_s": "1.4e+13", "log10_rate_constant_per_s": {"rev-vdW-DF2": [-6.2, -2.7, -0.3], "r²SCAN+rVV10": [-7.5, -3.8, -1.2], "optB88-vdW": [-6.8, -3.3, -0.8], "RPBE": [-6.7, -3.2, -0.7], "range": [1.3, 1.1, 0.9], "range_without_RPBE": [1.3, 1.1, 0.9]}}, "backward": {"rev-vdW-DF2_zero_point_change_to_the_top_eV": -0.09, "rev-vdW-DF2_prefactor_over_the_top_at_300_°C_per_s": "1.1e+13", "log10_rate_constant_per_s": {"rev-vdW-DF2": [-2.8, 0.0, 2.0], "r²SCAN+rVV10": [-4.8, -1.6, 0.6], "optB88-vdW": [-3.5, -0.5, 1.5], "RPBE": [-2.4, 0.4, 2.3], "range": [2.4, 2.0, 1.7], "range_without_RPBE": [2.0, 1.6, 1.4]}}}, "in_rev-vdW-DF2": {"apart": {"CH2CH*": "C to 2 Si; C to 1 Si", "CH2C*": "C to 1 Ni and 2 Si; C to 1 Si", "H*": "H to 1 Si"}, "along_the_path": {"before": {"eV_against_the_top_on_the_structures_mesh": -1.98, "parting_C1–H2_Å": 1.1, "bonded": "C to 2 Si; C to 1 Si"}, "top": {"eV_against_the_top_on_the_structures_mesh": 0.0, "parting_C1–H2_Å": 1.62, "bonded": "C to 2 Si; C to 1 Si"}, "after": {"eV_against_the_top_on_the_structures_mesh": -0.8, "parting_C1–H2_Å": 2.73, "bonded": "C to 1 Ni and 2 Si; H to 1 Ni and 1 Si; C to 1 Si"}}, "at_the_top": {"bonds_to_the_slab_Å": {"C1–Si(s)": [1.85, 1.9], "C3–Si(s)": [2.01]}, "own_bonds_Å": {"C1–C3": 1.5, "C3–H4": 1.1, "C3–H5": 1.1}, "bader_charge_e": -1.89, "bader_charges_e": {"C1": -1.39, "H2": -0.05, "C3": -0.51, "H4": 0.04, "H5": 0.03}, "work_function_eV": {"clean": 4.92, "with_it": 4.68}, "largest_move_of_a_slab_atom_Å": 0.5, "wavenumbers_cm-1": "1316i 231 283 418 483 584 690 745 939 1011 1062 1068 1400 2949 3014", "structure_Å": "C1 0.00 0.00 0.75; H2 -1.58 -0.38 0.70; C3 0.95 0.78 1.62; H4 1.50 0.19 2.36; H5 0.51 1.68 2.07; Si(s) -0.98 1.02 -0.46; Si(s) 0.76 -1.43 -0.25; Si(s) 2.15 1.31 0.10"}}, "run_times": ["a search for a fragment's poses with the learned potential PET-MAD (95 atoms): 251 s on 16 vCPUs (AMD EPYC).", "a search for a step's saddles with the learned potential PET-MAD (95 atoms): 402 s on 16 vCPUs (AMD EPYC).", "rev-vdW-DF2 search for a saddle and its ends in our DFT code, with the learned potential PET-MAD choosing the steps (95 atoms): 741 s on 16 vCPUs (AMD EPYC).", "rev-vdW-DF2 relaxation of a slab in our DFT code (90 atoms): 40 s on 16 vCPUs (AMD EPYC).", "rev-vdW-DF2 single point on a slab in our DFT code, with a search for lower electronic states, 3 runs (90 to 95 atoms): 17 to 312 s each on 16 vCPUs (AMD EPYC).", "r²SCAN+rVV10 single point on a slab in our DFT code, with a search for lower electronic states, 2 runs (90 to 95 atoms): 106 to 146 s each on 16 vCPUs (AMD EPYC).", "optB88-vdW single point on a slab in our DFT code, with a search for lower electronic states, 2 runs (90 to 95 atoms): 37 to 64 s each on 16 vCPUs (AMD EPYC).", "RPBE single point on a slab in our DFT code, with a search for lower electronic states, 2 runs (90 to 95 atoms): 27 to 36 s each on 16 vCPUs (AMD EPYC).", "searches for saddles and their ends with a learned potential, and not DFT (95 atoms): 20 s on one shared H100.", "rev-vdW-DF2 force constants of an adsorbate by finite differences in our DFT code (95 atoms): 767 s on 16 vCPUs (AMD EPYC)."]}